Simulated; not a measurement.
{"formula": "La2Hf2O5Se2", "space_group": "I4/mmm", "property": "large polarons", "method": {"name": "r²SCAN, by Fröhlich's model and Feynman's solution of it, from the band masses, the Born charges and the vibrations at Γ", "program": "dft", "known_error": "In our tests on six simple semiconductors and halides, the electrons' coupling lay within 20% of the value that follows from measurements in five (listed by Devreese, arXiv:cond-mat/0004497) and was half of it in CuCl (whose measured phonon we took from memory), and holes, edges of d or f bands and compounds of Pb, Bi or Po weren't tested."}, "notes": ["Spin–orbit coupling is left out. Where an edge is made of the levels of Hf or Se, other than s levels, it can change that carrier's mass severalfold, and the other values change with the mass.", "Masses are in electron masses, at the polar phonons' energy from each band edge, and α is the Fröhlich coupling. The model leaves out short-range forces, which can trap a carrier whatever its α.", "Here k is in the reciprocal vectors of the cell that is given.", "The remaining notes are on the crystal's structure and ground state.", "The gap in r²SCAN is typically 20 to 30% too narrow, by our tests.", "With spin–orbit coupling a gap in r²SCAN is usually too narrow, so it needn't be nearer the real one than the gap without."], "structure": {"cell": {"a": 4.061, "c": 24.788}, "sites": [["La", "4e", 0, 0, 0.3361], ["Hf", "4e", 0, 0, 0.0779], ["O", "2a", 0, 0, 0], ["O", "8g", 0, 0.5, 0.0983], ["Se", "4e", 0, 0, 0.2037]], "relaxed_in": "r²SCAN", "starting_structure": "a calculated one from the Open Quantum Materials Database"}, "values": {"electron_frohlich_coupling": 1.93, "electron_polaron_binding_meV": 110, "electron_polaron_mass_m_e": 1.1, "hole_frohlich_coupling": null, "hole_polaron_binding_meV": null, "hole_polaron_mass_m_e": null, "mean_longitudinal_polar_phonon_meV": 55}, "ground_state": {"method": "r²SCAN", "program": "dft", "energy_above_hull_meV_per_atom": 15, "magnetic_order": "none"}, "notes_on_the_results": {"notes": ["ε∞ is 5.22 and ε₀ is 15.5, and 1/ε∞ − 1/ε₀, as a mean over directions, is 0.127. The longitudinal polar modes that screen most lie between 24 and 112 meV. One mean stands for them only roughly.", "Electrons, at the zone-boundary point k = (0, 0, 1): the conductivity mass is 0.65, and α uses ⟨√m⟩² = 0.88. Summed over the polar modes, α is 1.93, and with a mean phonon of 55 meV the length √(ħ/2mω) is 8.9 Å. The polaron is bound by 110 meV, and its mass is 1.1. With the band's anisotropy, the coupling adds to the polaron's mass, to first order, as α = 2.65 would in a round band. By direction and band, the masses run from about 0.42 to 23 or more, so one mass stands for them only roughly.", "Holes, at the zone-boundary point k = (0, 0, 1): by our interpolation, one of their bands is flat, or curves the other way, in some direction, so no mass is given, and the model isn't applied.", "Each band within 0.12 eV of an edge is calculated out to 0.4 Å⁻¹ from it, and interpolated smoothly between the calculated directions. The conductivity mass is from the carriers' mean squared speed in those bands, by Boltzmann's weights. Their kT is set to two fifths of the phonons' energy, so that a parabolic band's current would be carried at that energy.", "For the coupling and the range of masses, a band is taken as a parabola in each direction, which understates α and the polaron's mass where it flattens further out. Where it doesn't reach the phonons' energy, the parabola is fitted where it comes nearest to that, and is rough. In the coupling, a split-off band counts by its Boltzmann factor at 300 K, or is left out if it's over 0.04 eV away and flat in some direction. A polaron's mass is the conductivity mass times the factor that Feynman's whole solution gives for the ellipsoid that best fits its band."]}, "run_times": {"this_property": ["r²SCAN DFPT Γ-point phonons, permittivity and Born charges with their ground state (11 atoms, 100 k-points, further k-points of its own for the field's response): 48 s on 16 vCPUs (Intel Xeon).", "r²SCAN single point with band energies (11 atoms, 49 k-points, bands at 49 k-points): 18 s on 4 vCPUs (Intel Xeon).", "r²SCAN single point with band energies (11 atoms, 49 k-points, bands at 260 k-points): 40 s on 4 vCPUs (Intel Xeon).", "Together these used 17 vCPU-minutes."]}}